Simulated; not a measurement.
{"formula": "CuSe6F2", "space_group": "P-1", "property": "band gap and magnetic moments under pressure", "method": {"name": "r²SCAN+rVV10, from cells of slightly less and more volume with the shape and atoms relaxed, at 0 K", "program": "dft", "known_error": "In our tests of r²SCAN on nine mostly stiff crystals without moments, the gap's dE/d ln V was on average 1.0 eV from the measured one and its dE/dP 7 meV per GPa, though a soft crystal's error per GPa can be many times that, and those tests say nothing of a magnet's slopes."}, "notes": ["Its molecules, chains or layers are only weakly bound to one another, so the modulus, and any slope per GPa, is rough.", "The remaining notes are on the crystal's structure and ground state.", "Without a U, the gap in r²SCAN+rVV10 of a compound with moments on an open d shell can be several times too narrow.", "r²SCAN+rVV10 can choose the wrong magnetic order, or give one to a crystal that really has none."], "caution": "Some of these results are doubtful; see the notes after them.", "structure": {"cell": {"a": 4.2, "b": 7.05, "c": 7.146, "alpha": 76.4, "beta": 104.73, "gamma": 96.57}, "sites": [["Cu", "1a", 0, 0, 0], ["Se", "2i", 0.2104, 0.7858, 0.5229], ["Se", "2i", -0.0128, 0.4238, 0.2229], ["Se", "2i", 0.203, 0.2753, 0.7567], ["F", "2i", 0.3572, 0.0581, 0.1886]], "relaxed_in": "r²SCAN+rVV10", "starting_structure": "a calculated one from the Alexandria database"}, "values": {"gap_slope_with_pressure_meV_per_GPa": null, "gap_slope_with_log_volume_eV": null, "least_direct_gap_slope_with_log_volume_eV": 1.84, "log_moment_slope_with_log_volume": 0.12, "hydrostatic_bulk_modulus_GPa": 17.8}, "ground_state": {"method": "r²SCAN+rVV10", "program": "dft", "energy_above_hull_meV_per_atom": 111, "band_gap_eV": 0.58, "magnetic_order": "antiferromagnetic"}, "notes_on_the_results": {"notes": ["With 2% less and more volume (steps of 0.02 in ln V), and the shape and atoms relaxed, in the same magnetic order, the pressure changes by +0.41 and −0.31 GPa, which is a bulk modulus of 17.8 GPa. Each 1% of volume changes a by 0.75%, b by 0.03% and c by 0.40%, and the angles too.", "The r²SCAN+rVV10 gap changes by −52 meV when squeezed and by +62 meV when stretched. Those make no single slope. The squeezed side alone gives a dE/d ln V of 2.61 eV and the stretched side 3.11, and neither counts as a result.", "The least direct gap changes by −34 meV when squeezed and by +40 meV when stretched, so its dE/d ln V is 1.84 eV and its dE/dP is −103.1 meV per GPa.", "The integral of the spin density's size, which is 0.12 μB per atom, changes by −0.28% when squeezed and by +0.21% when stretched, so d ln m/d ln V is 0.12.", "The remaining notes are on the crystal's structure and ground state.", "The crystal's relaxation moved far from the starting structure.", "Started from a learned potential's guess instead, DFT relaxes the crystal into another form, with space group C2/m and 21.99 Å³ per atom, which is 10 meV per atom lower, and which the energy above the hull doesn't count."]}, "run_times": {"this_property": ["r²SCAN+rVV10 relaxation in a fixed cell, 11 runs (18 atoms, 120 k-points, spin-polarised): from 68 s (4 steps) to 2.1 min (6 steps) on 16 vCPUs (AMD EPYC), summing to 18 min.", "r²SCAN+rVV10 single point with band energies, 3 runs (18 atoms, 120 k-points, spin-polarised): from 47 s (bands at 54 k-points) to 53 s (bands at 78 k-points) on 16 vCPUs (AMD EPYC), summing to 2.5 min.", "Together these used 5.6 vCPU-hours."]}}